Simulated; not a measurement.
{"formula": "CaIrGa5", "space_group": "P4/mmm", "property": "optical response and colour of a metal", "method": {"name": "r²SCAN", "program": "dft", "known_error": "In our tests on 21 metals, its reflectance near 633 nm missed the measured one by 4 percentage points in the median, but by 19 to 28 in copper, TiN and AuAl₂, and in an earlier test by 38 in VN."}, "notes": ["The spectrum is that of independent particles, without local fields or spin–orbit coupling. The free electrons' damping isn't calculated, but taken as 0.1 eV. The transitions between bands are smeared by 0.1 eV, and their lifetimes, which would smooth peaks and dips, are left out.", "A reflectance is a flat surface's at normal incidence, and the colour is that of its mirror reflection in daylight. They and ε are means over polarisations. The film is free-standing and has that mean ε, and the sunlight is AM1.5G. The sphere is far smaller than the wavelength, and a value for a range is a mean over photon energy. The dip is the lowest clear local minimum from 390 to 750 nm, and its place is only rough.", "The lowest plasmon is taken as the first energy at which ε₁ rises through zero with an ε₂ under 2, or under 5 if that zero is sharp. The strongest peak of energy loss can lie far higher. Over 8 eV ε₁ often grazes zero, so the plasmon can be many eV wide, and another zero could have counted. Its energy hasn't been tested against measurement."], "values": {"unscreened_plasma_energy_of_free_electrons_eV": 5.12, "polarisation_of_plasmon_and_onset": "none, as they are those of the mean ε", "lowest_plasmon_eV": 14.53, "interband_onset_eV": null, "reflectance_percent": {"450 nm": 55, "550 nm": 62, "633 nm": 65, "650 nm": 65}, "permittivity_at_633_nm": {"ε1": -8.4, "ε2": 27}, "dip_in_reflectance": {"wavelength_nm": 480, "reflectance_percent": 53}, "interband_ε2": {"0.5 eV": 29, "0.75 eV": 33, "1 eV": 31, "1.25 eV": 35, "1.5 eV": 35, "2 eV": 26, "3 eV": 16, "5 eV": 7.7}, "plasmonic_quality_−ε1/ε2_at_633_nm": 0.31, "colour_CIELAB": {"L*": 83, "a*": 3, "b*": 7, "C*": 7}, "sunlight_absorbed_by_an_opaque_piece_percent": 37, "daylight_through_a_10_nm_film_percent": 23, "width_of_hyperbolic_range_eV": 0.0, "absorption_of_a_small_sphere_in_water_um2_per_um3": {"400 to 700 nm": 15, "700 to 1350 nm": 4.0}, "mean_interband_ε2_from_800_to_2500_nm": 33}, "structure": {"cell": {"a": 4.339, "c": 6.791}, "sites": [["Ca", "1a", 0, 0, 0], ["Ir", "1b", 0, 0, 0.5], ["Ga", "1c", 0.5, 0.5, 0], ["Ga", "4i", 0, 0.5, 0.3029]], "relaxed_in": "r²SCAN", "starting_structure": "a calculated one from the Alexandria database"}, "ground_state": {"method": "r²SCAN", "program": "dft", "energy_above_hull_meV_per_atom": 60, "magnetic_order": "none"}, "notes_on_the_results": {"notes": ["The mean ε₁ first rises through zero at 1.05 eV, but with an ε₂ of 34 that is too damped to count as a plasmon. The lowest zero that is sharp, or has little loss, is the plasmon at 14.53 eV.", "Up to 8 eV, the mean ε₂ of the transitions between bands has a local peak of 38 at 1.4 eV. It is already over 1 at 0.3 eV, the lowest energy that is looked at, so no onset is given. A clear window, in which it stays under 1 just above the plasmon, is looked for only where the plasmon lies under 5 eV.", "The absorption of a small sphere of it in water has no strong, clear peak between 0.5 and 5 eV, but rises to 72 μm² per μm³ by 5 eV. The sphere's plasmon needs ε₁ near −3.5 and a small ε₂.", "From 0.97 eV to 1.74 eV, ε₁ is negative for one polarisation and positive for another, and that is the widest of several such stretches. But to count as hyperbolic it has to be larger in size than ε₂ in both, and no such range is 0.05 eV wide. Within that stretch it comes nearest at 1.47 eV, where ε is −8.8 + 38i across c and 8.3 + 36i along c."]}, "run_times": {"this_property": ["r²SCAN single point with independent-particle optics (7 atoms, 490 k-points, 245-point k-mesh for the optics, 96 bands, k·p interpolation between the k-points): 39 s on 4 vCPUs (AMD EPYC)."]}}